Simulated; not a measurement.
{"formula": "La0.875Bi0.125VO4", "space_group": "I4_1/amd", "property": "random alloy", "of": {"alloy": "La1-xBixVO4", "x": 0.125}, "method": {"name": "r²SCAN on a special quasirandom cell of 96 atoms, at 0 K and without the entropy of mixing; the gap is HSE06's without spin–orbit coupling, self-consistent on one k-point, plus what a dense mesh adds in the end members, and with degenerate band edges averaged", "program": "The DFT code, and icet 4.0 for the arrangement"}, "notes": ["In our tests two codes' mixing energies differed by up to 1.3 meV per atom, which here would be 0.07 eV in the interaction parameter.", "The cell holds only 2 Bi atoms, so it is a rough stand-in for a random alloy.", "The distances are means over each shared site's 8 nearest atoms.", "Coordinates of k are in the reciprocal axes of the conventional cell."], "values": {"band_gap_eV": 4.54, "band_gap_with_spin_orbit_eV": 4.54, "gap_type": null, "bowing_at_this_x_eV": null, "end_members_gaps_in_this_structure_eV": {"LaVO4": 4.58, "BiVO4": 3.74}, "mixing_energy_meV_per_atom": 1.5, "interaction_parameter_eV_per_shared_site": 0.08, "formation_energy_eV_per_atom": -3.139, "density_g_per_cm3": 4.81, "volume_Å3_per_atom": 15.1, "volume_above_vegards_law_percent": 0.0, "mean_nearest_neighbour_distances_Å": {"La–O": 2.51, "Bi–O": 2.47}}, "structure": {"origin_choice": 2, "cell": {"a": 7.448, "c": 6.531}, "sites": [[{"La": 0.875, "Bi": 0.125}, "4a", 0, 0.75, 0.125], ["V", "4b", 0, 0.25, 0.375], ["O", "16h", 0, 0.0726, 0.2084]], "relaxed_in": "r²SCAN", "starting_structure": "one between the relaxed LaVO4 and BiVO4, both begun in the structure of LaVO4, which is a calculated one from the Materials Project"}, "ground_state": {"method": "r²SCAN", "program": "dft", "energy_above_hull_meV_per_atom": 1}, "notes_on_the_results": {"notes": ["The valence top has only 58% of its weight at zone-boundary point k = (0.5, 0, 0.5). So the gap is neither direct nor indirect, and may be that of an impurity level within LaVO4's gap.", "The bowing has no value, since a band edge is unlike the end members'. Taken as they stand, the gaps would give 0.29 eV.", "That figure is of the gap from zone-boundary point k = (0.5, 0, 0.5) to Γ, which is 4.58 eV in LaVO4 and 4.47 in BiVO4.", "The structure is the supercell's average, in LaVO4's symmetry, and the atoms lie up to 0.05 Å from its sites. A learned potential took the relaxation's first steps, and DFT finished it.", "The formation energy is relative to double hcp La, rhombohedral Bi, bcc V and O₂ molecules.", "The LaVO₄ on the hull lies 10 meV per atom below a measured form, which is in space group P2_1/c (COD 2300278)."], "on_the_method": {"known_error": "In our tests on 35 oxides of early transition metals to which it gave over 4 eV, HSE06's gap was always wider than the measured one, mostly an edge of absorption, by 1.0 eV on average."}}, "run_times": {"this_property": ["r²SCAN single point, 3 runs (12 atoms): from 4 s (6×6×6 k-mesh) to 8 s (4×4×4 k-mesh) on 4 vCPUs (AMD EPYC), summing to 17 s.", "r²SCAN relaxation (12 atoms, 45 k-points, 6 steps): 5 s on 4 vCPUs (AMD EPYC).", "r²SCAN single point with band energies, 2 runs (12 atoms, 45 k-points): 5 s (bands at 22 k-points) and 7 s (bands at 60 k-points) on 4 vCPUs (AMD EPYC).", "r²SCAN single point with band energies, 3 runs: from 4 s (12 atoms, 2×2×2 k-mesh, bands at 4 k-points) to 1.8 min (96 atoms, 1 k-point, bands at 11 k-points) on 16 vCPUs (Intel Xeon), summing to 1.9 min.", "The learned potential PET-OMat, first guess at the structure, which DFT may not use (12 atoms): 9 s on 4 vCPUs (AMD EPYC).", "r²SCAN single point, 4 runs (12 atoms): from 3 s (4×4×4 k-mesh) to 5 s (6×6×6 k-mesh) on 4 vCPUs (AMD EPYC), summing to 18 s.", "r²SCAN relaxation, 3 runs (12 atoms): from 5 s (32 k-points, 2 steps) to 6 s (45 k-points, 6 steps) on 4 vCPUs (AMD EPYC), summing to 17 s.", "r²SCAN relaxation (96 atoms, 2×2×2 k-mesh, 5 steps): 37 s on 16 vCPUs (AMD EPYC).", "r²SCAN single point with band energies, 3 runs (12 atoms, 4×4×4 k-mesh): from 4 s (bands at 32 k-points) to 10 s (bands at 61 k-points) on 4 vCPUs (AMD EPYC), summing to 18 s.", "The learned potential PET-MAD, relaxations of the shaken end members, with the choice of their supercell (96 atoms): 65 s on 4 vCPUs (AMD EPYC).", "HSE06 single point with band energies, 4 runs (12 atoms, bands at 4 k-points): from 10 s (3×3×3 k-mesh) to 30 s (4×4×4 k-mesh) on 16 vCPUs (Intel Xeon), summing to 80 s.", "icet and the learned potential PET-MAD, search for a special quasirandom structure, and its relaxation to start DFT from (96 atoms): 37 s on 4 vCPUs (AMD EPYC).", "r²SCAN+SOC single point with band energies, 2 runs (12 atoms, 2×2×2 k-mesh, bands at 4 k-points): 5 s each on 16 vCPUs (Intel Xeon).", "HSE06 single point with unfolded bands, 2 runs (96 atoms, 1 k-point): 10 min (bands at 3 k-points) and 29 min (bands at 1 k-point) on 16 vCPUs.", "Together these used 12 vCPU-hours.", "Its runs, timed or not, include those on its pure end members."]}}